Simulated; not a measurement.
{"formula": "CaS2O6", "space_group": "R3", "property": "relaxed structure and formation energy", "method": {"name": "r²SCAN+rVV10", "program": "dft", "known_error": "On layered crystals in our tests, it missed measured formation enthalpies by 0.08 eV per atom and volumes by 1.9% on average. Its competing phases and elements may have used any of our builds. Put on one zero, their energies agreed within 0.13 meV per atom in nine of ten, but about one magnetic run in fifty ended in another state."}, "notes": ["A learned potential took the relaxation's first steps, and DFT finished it. No distortion of lower symmetry was looked for, except any that an order of spins or orbitals brings, so the crystal may be unstable against one.", "The hull is built from a list of measured and predicted phases of these elements, in the same method. Most of those were relaxed by a learned potential and then loosely by DFT, which in a few left the potential's cell as it was.", "A label such as S1 counts that element's sites, in the structure's order.", "The formation energy is relative to fcc Ca, orthorhombic S₈ and O₂ molecules.", "Our list of phases has no other structure of this formula, so none was compared.", "The gap in r²SCAN+rVV10 is typically 20 to 30% too narrow, by our tests."], "structure": {"cell": {"a": 5.571, "c": 16.644}, "sites": [["Ca", "3a", 0, 0, 0], ["S", "3a", 0, 0, 0.2693], ["S", "3a", 0, 0, 0.398], ["O", "9b", 0.1252, 0.3829, 0.0853], ["O", "9b", 0.1269, 0.7446, 0.9153]], "relaxed_in": "r²SCAN+rVV10", "before_relaxation": {"source": "a calculated one from the Alexandria database", "space_group": "R3", "cell": {"a": 5.69, "c": 18.03}, "sites": [["Ca", "3a", 0, 0, 0], ["S", "3a", 0, 0, 0.273], ["S", "3a", 0, 0, 0.3942], ["O", "9b", 0.1464, 0.3817, 0.0802], ["O", "9b", 0.1458, 0.764, 0.9203]]}}, "values": {"formation_energy_eV_per_atom": -1.876, "energy_above_hull_meV_per_atom": 121, "cohesive_energy_eV_per_atom": 4.71, "band_gap_eV": 6.1, "gap_is_direct": false, "least_direct_gap_eV": 6.36, "density_g_per_cm3": 2.23, "volume_Å3_per_atom": 16.57, "magnetic_order": "none", "dimensions_of_bonding": 2, "is_polar": true, "nearest_neighbours_Å": {"S–O": 1.46, "Ca–O": 2.35}, "neighbours": {"Ca": "6 O (3 at 2.35 and 3 at 2.36 Å) [distorted CaO₆ trigonal prism]", "S1": "3 O at 1.46 Å and 1 S at 2.14 Å", "S2": "3 O at 1.46 Å and 1 S at 2.14 Å", "O1": "1 S at 1.46 Å and 1 Ca at 2.36 Å", "O2": "1 S at 1.46 Å and 1 Ca at 2.35 Å"}, "lowest_mixture_of_other_formulas": [{"formula": "CaS3O10", "space_group": "P2_1/c", "share_of_atoms": 0.518, "formation_energy_eV_per_atom": -1.755, "structure_is_from": "the Materials Project"}, {"formula": "CaSO4", "space_group": "Cmcm", "share_of_atoms": 0.444, "formation_energy_eV_per_atom": -2.445, "structure_is_from": "the Materials Project"}, {"formula": "S", "share_of_atoms": 0.037}], "energy_above_that_mixture_meV_per_atom": 121}, "notes_on_the_results": {"notes": ["Through its 6 O, Ca shares corners with 6 S. Through its 3 O, each S shares corners with 3 Ca.", "The strongest bonds, judged by their lengths, form layers, and the shortest contact between those is O–O at 3.16 Å.", "No moments survive from a start with parallel spins.", "The band gap is indirect, from the zone-boundary point k = (0, 0, 1.5) to Γ. The least direct gap lies at a point near k = (0, 0, 1.23). Here k is in the reciprocal axes of the conventional cell."]}, "run_times": {"relaxation_and_ground_state": ["The learned potential PET-MAD, first guess at the structure, which DFT may not use (9 atoms): 15 s on 4 vCPUs (AMD EPYC).", "r²SCAN+rVV10 single point (9 atoms, 4×4×4 k-mesh, spin-polarised): 11 s on 4 vCPUs (AMD EPYC).", "r²SCAN+rVV10 relaxation, 2 runs (9 atoms, 4×4×4 k-mesh): 9 s (2 steps) and 10 s (9 steps) on 4 vCPUs (AMD EPYC).", "r²SCAN+rVV10 relaxation (9 atoms, 320 k-points, 2 steps): 8 s on 16 vCPUs (AMD EPYC).", "r²SCAN+rVV10 single point with band energies, 3 runs (9 atoms, 4×4×4 k-mesh): from 8 s (bands at 33 k-points) to 17 s (bands at 89 k-points) on 4 vCPUs (AMD EPYC), summing to 34 s.", "Together these used 7.4 vCPU-minutes."]}}